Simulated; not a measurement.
{"formula": "Hf3NiPd2Al3", "space_group": "P-62m", "property": "orbital make-up of the electronic states", "method": {"name": "r²SCAN, with Löwdin's projections of the states", "program": "our DFT code", "known_error": "In our tests on 61 crystals, our DFT code and VASP agreed within 0.05 eV on a centre and 1 point on a share nine times in ten, but another choice of orbitals often changes a share by 10 to 60% of itself, and typically moves a centre by 0.1 eV, or by 0.3 for an early metal's d and 0.7 for a metal's p."}, "notes": ["Our DFT code projects the states on free atoms' orbitals, made orthogonal by Löwdin's method, and our own script averages over energy, so counts and shares are approximate.", "A shell's centre is the mean energy of the middle 80% of its filled states, over all its element's atoms, and its marks are the means around their 10% and 90% points. Its count includes its share of the bonds, so a formally empty shell has one too.", "Energies are from the Fermi level, and states are counted down to −12 eV, or −17 for Hf 5d and Al 3p. A shell may have gaps between its marks, so its centre is a mean and needn't be a level. Weight in a distant band can pull a mark far out, and the centre too.", "Densities of states are of both spins, and are converged to about 5%, except beside narrow peaks and in dips. Those at the Fermi level are averaged over about 0.1 eV, so beside a steep edge they take in its tail.", "The rest of the states lies in shells that aren't named, such as most elements' outer s, or in no orbital, as between the atoms. Most metals' empty p shells aren't projected on, so their neighbours' counts and shares take in part of that weight.", "These states are calculated without spin–orbit coupling, which would split Hf 5d."], "structure": {"cell": {"a": 7.07, "c": 3.469}, "sites": [["Hf", "3f", 0.3966, 0, 0], ["Ni", "1a", 0, 0, 0], ["Pd", "2d", "1/3", "2/3", 0.5], ["Al", "3g", 0.755, 0, 0.5]], "relaxed_in": "r²SCAN", "starting_structure": "a calculated one from the Open Quantum Materials Database"}, "values": {"filled_shells": {"Hf 5d": {"electrons_per_atom": 3.0, "centre_eV": -2.67, "lower_mark_eV": -5.7, "upper_mark_eV": -0.5}, "Ni 3d": {"electrons_per_atom": 8.9, "centre_eV": -2.45, "lower_mark_eV": -3.5, "upper_mark_eV": -1.2}, "Pd 4d": {"electrons_per_atom": 9.1, "centre_eV": -4.36, "lower_mark_eV": -5.3, "upper_mark_eV": -2.9}, "Al 3p": {"electrons_per_atom": 2.4, "centre_eV": -3.16, "lower_mark_eV": -6.6, "upper_mark_eV": -0.6}}, "states_at_the_fermi_level_per_eV_per_atom": 0.25, "mean_states_per_eV_per_atom_in_ranges_from_the_fermi_level": {"−1.5 to 0 eV": 0.59, "−0.3 to 0 eV": 0.32, "0 to 0.3 eV": 0.36, "0 to 1.5 eV": 0.57}, "shares_at_the_fermi_level_percent": {"Hf 5d": 51, "Al 3p": 15, "Pd 4d": 11, "Ni 3d": 9, "the rest": 14}, "states_at_the_fermi_level_per_eV_per_atom_of_its_element": {"Hf 5d": 0.38, "Ni 3d": 0.19, "Pd 4d": 0.12, "Al 3p": 0.11}}, "ground_state": {"method": "r²SCAN", "program": "our DFT code", "energy_above_hull_meV_per_atom": 4, "magnetic_order": "none"}, "notes_on_the_results": {"notes": ["Within 1.5 eV of the Fermi level the density of states, per eV and atom and averaged over about 0.1 eV, is highest (0.96) at +1.05 eV. Within 1.5 eV of the Fermi level it is lowest (0.25) at the Fermi level."]}, "run_times": {"this_property": ["Our DFT code, r²SCAN single point with density of states (9 atoms, 360 k-points, 2,299-point k-mesh for the density of states): 30 s on 16 vCPUs (AMD EPYC)."]}}